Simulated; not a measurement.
{"formula": "GeSe", "space_group": "Pnma", "property": "point defect", "of": {"defect": "Nd on Ge's site"}, "method": {"name": "HSE06 supercell at one k-point, with the atoms relaxed from where r²SCAN+rVV10 left them after a search in PBEsol, and corrected for its size, with r²SCAN+rVV10's changes of energy in a larger supercell of 96 atoms, with the 4f electrons of Nd held in the core, as many as Nd³⁺ has", "program": "VASP 6.6.1, with our DFT code for the band gap and the permittivities, and pydefect 0.10.1 for the correction", "known_error": "This sort of defect wasn't checked systematically, but donors' levels deeper than 0.1 eV were 0.3 eV from measured ones on average, and anion vacancies' 0.5 eV; any level at which the 4f shell of Nd gains or loses an electron is missing, and so is any charge that needs one; those tests had no larger supercell and no relaxation in the hybrid."}, "notes": ["Charges from +1 to −1 were calculated, in a supercell of 48 atoms whose images lie 9.9 Å apart. There, at one mean-value k-point, away from Γ, VASP relaxed nine defect structures with PBEsol, and then, with r²SCAN+rVV10, the best at each charge that the defect held. A relaxation stops, often at its first step in the second functional, once it is predicted to gain under 4 meV more in the first or 8 meV in the second, and that gain is counted. One that runs out of steps may have up to 50 meV left. The size correction (after Kumagai and Oba) uses a static permittivity of 17 to 22 by axis.", "The 4f electrons of Nd are held in the core, so any band edge, level or trapping that they would bring is left out.", "A DX centre isn't ruled out, since the search has missed that deep state of charge −1 in other such donors. Only the nearest neighbours are listed, so longer bonds may be left out.", "A shallow level's depth isn't the hybrid's own, since the model takes its mass and permittivity from the study in r²SCAN.", "The remaining notes are on the crystal's structure and ground state.", "A real form can lie above another if it is made at high pressure or temperature. DFT can also misrank two forms, as r²SCAN puts rutile above anatase, and hcp Co above bcc."], "caution": "Some of these results are doubtful; see the notes after them.", "structure": {"cell": {"a": 10.957, "b": 3.798, "c": 4.547}, "sites": [["Ge", "4c", 0.1242, 0.25, 0.1164], ["Se", "4c", 0.3518, 0.25, 0.9896]], "relaxed_in": "r²SCAN+rVV10", "starting_structure": "a measured one from the Crystallography Open Database"}, "values": {"host_band_gap_eV": 1.36, "stable_charges": [1, 0], "transition_levels": [{"charges": "+1/0", "above_valence_band_eV": 1.36, "below_conduction_band_eV": 0.0, "kind": "shallow donor"}]}, "ground_state": {"method": "r²SCAN+rVV10", "program": "our DFT code", "energy_above_hull_meV_per_atom": 29, "magnetic_order": "none"}, "notes_on_the_results": {"notes": ["VASP then relaxed the perfect cell and two of the defect's structures in HSE06, on the same lattice but without dispersion forces. The perfect cell's atoms moved by up to 0.02 Å, which gained 0.01 eV, and the defect's structures were given the same moves beforehand. The valence-band top is the perfect cell's highest level, moved by r²SCAN's step from its k-point to the true top, and the gap of 1.4 eV is HSE06's by our DFT code.", "With r²SCAN+rVV10, VASP also relaxed the states that are stable or nearly so in a larger supercell, of 96 atoms whose images lie 14.2 Å apart, and corrected them likewise. That changed their energies by +0.20 eV at +1. HSE06 wasn't run in that cell, and its energies at those charges are given the same changes.", "As the Fermi level rises through the gap, the defect's charge goes from +1 to 0. (+1/0) is shallow: no deeper state of its electron was found, and a hydrogen-like model with a calculated band mass of 0.26 free-electron masses binds it by under 0.01 eV. No negative state was found to be stable in the gap.", "Counting from the valence-band top, the study from r²SCAN+rVV10's energies, in the same gap, has (+1/0) shallow, under 0.01 eV from the conduction-band bottom by a hydrogen-like model.", "At a charge of +1, it has 7 Se at 2.91 to 3.38 Å and 2 Ge at 3.15 Å, where Ge had 3 Se at 2.55 Å, and lies 0.6 Å off the site.", "In HSE06 some of the charge is in a band at a charge of 0, so that state is left out.", "The defect's own relaxation in HSE06 gained 0.03 eV at +1.", "These further numbers aren't settled. A state at a charge of 0 isn't counted, since some of the charge is in a band. If it is counted, then by HSE06's own states, at +1 and 0, (+1/0) lies 0.06 eV below the conduction-band bottom. The energy of so spread an electron depends on the cell. At its one k-point, the perfect crystal's lowest empty level lies 0.38 eV above the conduction-band bottom, and the electron gains up to 0.12 eV by exchange with itself.", "The remaining notes are on the crystal's structure and ground state.", "The crystal lies 29 meV per atom above another structure of this formula, one from Alexandria in space group R-3m.", "At its size, the gap in r²SCAN+rVV10 is typically 20 to 40% too narrow, by our tests, and can be under half the real one."]}, "run_times": {"this_property": ["Our DFT code, r²SCAN single point, 2 runs (8 atoms): 8 s (60 k-points) and 13 s (210 k-points) on 4 vCPUs (AMD EPYC).", "Our DFT code, r²SCAN single point with band energies, 3 runs (8 atoms): from 5 s (120 k-points, bands at 4 k-points) to 14 s (60 k-points, bands at 84 k-points) on 4 vCPUs (AMD EPYC), summing to 28 s.", "Our DFT code, HSE06 single point with band energies (8 atoms, 108 k-points, bands at 6 k-points): 1.9 min on 16 vCPUs (AMD EPYC).", "Our DFT code, r²SCAN DFPT Γ-point phonons, permittivity and Born charges with their ground state (8 atoms, 120 k-points, 576-point k-mesh for the density and further k-points of its own for the field's response): 93 s on 16 vCPUs (AMD EPYC).", "pydefect, finite-size charge corrections, 10 runs: 2 to 3 s each on 4 vCPUs (AMD EPYC), summing to 27 s.", "Its runs, timed or not, include those on the perfect crystal, and the semilocal search for the defect's structures."]}}